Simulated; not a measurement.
{"formula": "Sr6CaHf(BO3)6", "space_group": "R-3", "property": "point defect", "of": {"defect": "Ho on Ca's site"}, "method": {"name": "r²SCAN supercell at one k-point, searched from several starting structures in PBEsol, corrected for its size, and set against HSE06's band edges, with the 4f electrons of Ho held in the core, as many as Ho³⁺ has", "program": "VASP 6.6.1, with our DFT code for the band edges and the permittivity, and pydefect 0.10.1 for the correction", "known_error": "This sort of defect wasn't checked systematically, but donors' levels deeper than 0.1 eV were 0.4 eV from measured ones on average, and anion vacancies' 0.6 eV; any level at which the 4f shell of Ho gains or loses an electron is missing, and so is any charge that needs one; formation energies were 0.5 eV off for Schottky and Frenkel pairs, nearly all in halides, and a like calculation of neutral oxygen vacancies was 0.8 eV off."}, "notes": ["Charges from +1 to −1 were calculated, in a supercell of 128 atoms whose images lie 12.3 Å apart. There, at one mean-value k-point, away from Γ, VASP relaxed ten defect structures with PBEsol, and then, with r²SCAN, the best at each charge that the defect held. A relaxation stops, often at its first step in the second functional, once it is predicted to gain under 4 meV more in the first or 8 meV in the second, and that gain is counted. One that runs out of steps may have up to 50 meV left. The size correction (after Kumagai and Oba) uses a static permittivity of 11.5 to 11.7 by axis.", "The 4f electrons of Ho are held in the core, so any band edge, level or trapping that they would bring is left out.", "The remaining notes are on the crystal's structure and ground state.", "The gap in r²SCAN is typically 20 to 30% too narrow, by our tests."], "caution": "Some of these results are doubtful; see the notes after them.", "values": {"host_band_gap_eV": 6.46, "stable_charges": [1, 0, -1], "transition_levels": [{"charges": "+1/0", "above_valence_band_eV": 5.14, "below_conduction_band_eV": 1.33, "kind": "electron localised at the defect"}, {"charges": "0/-1", "above_valence_band_eV": null, "below_conduction_band_eV": null}], "formation_energy_with_fermi_level_at_valence_band_top_eV": {"+1": -3.84, "0": 1.3, "-1": 7.65}, "formation_energy_with_fermi_level_in_mid_gap_eV": -0.61, "growth_for_these_energies": {"favours_the_defect": "most", "chemical_potentials_from_elements_at_0_K_eV": {"Ho": -3.58, "Ca": -2.69}, "in_equilibrium_with": ["solid Sr₃(BO₃)₂ from the Materials Project", "solid SrHfO₃ from the Materials Project", "solid SrHf(BO₃)₂ from OQMD", "solid HfB₂ from the Materials Project", "solid HoBO₃ from the Materials Project"]}, "unpaired_electrons_outside_4f_shells": {"+1": 0, "0": 1, "-1": 0}, "capture_of_a_carrier": {"charge_before": 0, "captures": "hole", "zero_phonon_line_eV": 5.14, "relaxation_energy_eV": 1.35, "mean_phonon_energy_meV": 78, "huang_rhys_factor": 17.2, "classical_barrier_to_nonradiative_capture_eV": 2.66, "emission_peak_if_radiative_eV": 3.79, "emission_width_at_300_K_eV": 0.8}}, "structure": {"cell": {"a": 12.291, "c": 9.325}, "sites": [["Sr", "18f", 0.0362, 0.4666, 0.3128], ["Ca", "3a", 0, 0, 0], ["Hf", "3b", 0, 0, 0.5], ["B", "18f", 0.0597, 0.1961, 0.2376], ["O", "18f", 0.0068, 0.2641, 0.1906], ["O", "18f", 0.0345, 0.8669, 0.1538], ["O", "18f", 0.0437, 0.1587, 0.3825]], "relaxed_in": "r²SCAN", "starting_structure": "a calculated one from the Materials Cloud three-dimensional crystals database, as copied in the data set Massive Atomic Diversity"}, "ground_state": {"method": "r²SCAN", "program": "our DFT code", "energy_above_hull_meV_per_atom": 0, "magnetic_order": "none"}, "notes_on_the_results": {"notes": ["Aligned by the mean electrostatic potential, HSE06's valence-band top lies 0.84 eV below r²SCAN's, and its conduction-band bottom 0.32 eV above r²SCAN's, whose gap is 5.30 eV with the supercell's settings. These values leave out spin–orbit coupling, which narrows the ground state's gap by 0.03 eV. Unless it is said below, a deep level stays put while those edges move, so its depth changes by that edge's shift.", "At the level (+1/0) the electron is localised on a single Hf (one with 6 O neighbours). Its energy is taken from the orbital that it fills, in the distorted cell with that orbital empty, since r²SCAN would spread it out, and moves with the conduction-band bottom from r²SCAN to HSE06. The level (0/−1) isn't settled, since if the localised electron comes out too deep, it comes out too near the conduction band. The crossing (+1/−1) doesn't depend on that, and lies 5.74 eV above the valence-band top.", "At a charge of +1, it has 6 O at 2.26 Å, where Ca had 6 O at 2.37 Å. At a charge of −1, it has 6 O at 2.18 to 2.38 Å, where Ca had 6 O at 2.37 Å. At a charge of 0 the defect has the localised electron. 83% of its orbital is on one Hf. The Hf's 6 bonds to O, of 2.05 Å, lengthen by between 0.02 and 0.13 Å.", "At a charge of 0 the defect can capture a hole from the valence-band top, which frees 5.14 eV. The atoms then move, by 3.0 amu^½ Å in mass-weighted distance, and give 1.35 eV to phonons, so the emission peaks at 3.79 eV. Of that relaxation, 0.35 eV is the correction for the cell's size, mostly for the ions' polarisation beyond it. The motion and its forces are only those within the cell. By the forces that set off that motion, the phonons' mean energy is 78 meV, and so the Huang–Rhys factor is 17. That makes the band 0.77 eV wide at half its height in the cold, and 0.80 eV at 300 K. The two states' parabolas cross 2.7 eV up, which is the classical barrier to capture without light. Any error in HSE06's gap passes into these energies. Stiff modes rule the phonons' mean energy, so the Huang–Rhys factor is a lower bound. This isn't the light of a transition within Ho's own d or f shells, which wasn't calculated. The hole is taken from its band's edge, though by this method it first traps itself in this crystal, by 1.06 eV, which would lower the zero-phonon line by as much. In our tests in GaN, this method's emission peaks were 0.15 to 0.9 eV too low.", "By this method an electron also traps itself in the perfect crystal, by 1.00 eV, so no more than the rest of its depth binds it to the defect.", "These numbers aren't settled, and are only for information. Counted from the valence-band top, the runs put the level (0/−1) at 6.35 eV.", "O₂ is taken as no richer than at 1000 K and 1 bar, and all else is at 0 K. With the Fermi level less than 3.84 eV above the valence-band top its energy is below zero, so it would form until it had pushed the Fermi level back.", "The charge 0 may not be stable, since its electron moves with a band edge that may lie far beyond HSE06's. Only the nearest neighbours are listed, so longer bonds may be left out. HSE06 often makes so wide a gap too narrow, by a few tenths of an eV or, in the widest, by over 2 eV, so levels may lie further from one edge or both than is given, and one just inside the true gap may be missed. The edges' error also passes into the formation energies of charged states, and of those with a shallow or localised carrier."]}, "run_times": {"this_property": ["Our DFT code, HSE06 single point with band energies (32 atoms, 3×3×3 k-mesh, bands at 1 k-point): 1.8 min on 16 vCPUs (AMD EPYC).", "Our DFT code, r²SCAN single point with band energies (32 atoms, 54 k-points, bands at 4 k-points): 8 s on 16 vCPUs (AMD EPYC).", "Our DFT code, r²SCAN DFPT Γ-point phonons, permittivity and Born charges with their ground state (32 atoms, 3×3×3 k-mesh, further k-points of its own for the field's response): 65 s on 16 vCPUs (AMD EPYC).", "pydefect, finite-size charge corrections, 15 runs: 2 to 4 s each on 4 vCPUs, summing to 38 s.", "Its runs, timed or not, include those on the perfect crystal, and any on an element, but not those behind its hull of competing phases."]}}